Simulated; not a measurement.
{"formula": "NaIrH2Cl8", "space_group": "C2/m", "property": "altermagnetism and spin splitting", "method": {"name": "r²SCAN+rVV10", "program": "dft", "known_error": "Its classing of a given order agreed with a second analysis for all 137 antiferromagnets in our tests, so it is as sure as the calculated order and structure."}, "notes": ["In the calculated order, spins are opposed in all of the Ir–Ir pairs at 5.99 Å and in none at 7.20 Å. The real crystal's pattern can be another.", "The values leave out spin–orbit coupling.", "The remaining notes are on the crystal's structure and ground state.", "Without a U, the gap in r²SCAN+rVV10 of a compound with moments on an open d shell can be several times too narrow.", "The magnetic orders were compared without spin–orbit coupling, which is strong on Ir, and can change which is lowest.", "r²SCAN+rVV10 can choose the wrong magnetic order, or give one to a crystal that really has none."], "caution": "The crystal's structure or ground state is in some doubt; see the notes after the results.", "structure": {"cell": {"a": 9.58, "b": 7.202, "c": 7.679, "beta": 92.66}, "sites": [["Na", "2a", 0, 0, 0], ["Ir", "2c", 0, 0, 0.5], ["H", "4i", 0.2876, 0, 0.8125], ["Cl", "4i", 0.2375, 0, 0.5048], ["Cl", "4i", 0.2947, 0, 0.9818], ["Cl", "8j", 0.0051, 0.2293, 0.7122]], "relaxed_in": "r²SCAN+rVV10", "starting_structure": "a calculated one from the Alexandria database"}, "values": {"is_altermagnet": false, "largest_spin_moment_within_a_sphere_μB": 0.87}, "ground_state": {"method": "r²SCAN+rVV10", "program": "dft", "energy_above_hull_meV_per_atom": 18, "magnetic_order": "antiferromagnetic"}, "notes_on_the_results": {"notes": ["It isn't an altermagnet, since a translation takes one spin's atoms to the other's, which makes the two spins' bands the same at every k-point. None of the orders that were searched is one.", "The remaining notes are on the crystal's structure and ground state.", "The crystal's relaxation began in space group P-1 with 12 atoms in the primitive cell, and ended within 0.03 Å of the higher symmetry of space group C2/m.", "By the formula's charges, its Ir has four 5d electrons, and in an octahedron spin–orbit coupling usually leaves such an ion with no moment (J = 0). So the real crystal may well have no moments on Ir, and no order of them. In our tests K₂OsBr₆ and Ba₂YIrO₆ kept their moments even with the coupling, though both are really non-magnetic (Warzanowski et al., doi:10.1103/PhysRevB.108.125120, 2023; and Hammerath et al., arXiv:1707.06027, 2017)."]}}